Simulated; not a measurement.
{"formula": "Ba2ScO3Cl", "space_group": "P4/nmm", "property": "band gap under pressure", "method": {"name": "r²SCAN, from cells of slightly less and more volume with the shape and atoms relaxed, at 0 K", "program": "dft", "known_error": "In our tests of r²SCAN on nine mostly stiff crystals without moments, the gap's dE/d ln V was on average 1.0 eV from the measured one and its dE/dP 7 meV per GPa, though a soft crystal's error per GPa can be many times that."}, "notes": ["The remaining notes are on the crystal's structure and ground state.", "The gap in r²SCAN is typically 20 to 30% too narrow, by our tests."], "caution": "Some of these results are doubtful; see the notes after them.", "values": {"gap_slope_with_pressure_meV_per_GPa": null, "gap_slope_with_log_volume_eV": null, "least_direct_gap_slope_with_log_volume_eV": 0.62, "hydrostatic_bulk_modulus_GPa": 69.1}, "structure": {"origin_choice": 2, "cell": {"a": 4.201, "c": 14.888}, "sites": [["Ba", "2c", 0.25, 0.25, 0.0962], ["Ba", "2c", 0.25, 0.25, 0.349], ["Sc", "2c", 0.25, 0.25, 0.7874], ["O", "2c", 0.25, 0.25, 0.9195], ["O", "4f", 0.75, 0.25, 0.2333], ["Cl", "2c", 0.25, 0.25, 0.577]], "relaxed_in": "r²SCAN", "starting_structure": "a calculated one from the Open Quantum Materials Database"}, "ground_state": {"method": "r²SCAN", "program": "dft", "energy_above_hull_meV_per_atom": 0, "band_gap_eV": 3.95, "magnetic_order": "none"}, "notes_on_the_results": {"notes": ["With 2% less and more volume (steps of 0.02 in ln V), and the shape and atoms relaxed, the pressure changes by +1.51 and −1.25 GPa, which is a bulk modulus of 69.1 GPa. Each 1% of volume changes a by 0.23% and c by 0.55%.", "The r²SCAN gap changes by +1 meV when squeezed and by +9 meV when stretched. Those make no single slope. The squeezed side alone gives a dE/d ln V of −0.06 eV and the stretched side 0.43, and neither counts as a result.", "The least direct gap changes by −11 meV when squeezed and by +14 meV when stretched, so its dE/d ln V is 0.62 eV and its dE/dP is −9.0 meV per GPa.", "A slope of under 1 eV in the volume is within the method's error, so even its sign is unsure."]}, "run_times": {"this_property": ["r²SCAN relaxation in a fixed cell, 7 runs (14 atoms, 243 k-points): from 6 s to 42 s (both of those: 4 steps) on 16 vCPUs, summing to 2.1 min.", "r²SCAN single point with band energies, 3 runs (14 atoms, 32 k-points): from 6 s to 20 s (both of those: bands at 28 k-points) on 4 vCPUs, summing to 33 s.", "Together these used 36 vCPU-minutes."]}}